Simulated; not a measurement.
{"formula": "CsTaTeO6", "space_group": "P312", "property": "effective masses", "method": {"name": "r²SCAN without spin–orbit coupling or phonons, as the bare bands' conductivity masses, averaged over each edge's carriers at 300 K", "program": "The DFT code and BoltzTraP2 26.3.1", "known_error": "We have no test on bands as narrow as its holes', whose masses depend strongly on the functional, and whose real carriers often hop as small polarons, while in our tests the electrons' masses of 12 semiconductors were 8% off HSE06's."}, "notes": ["A carrier's mass is the harmonic mean over directions.", "The distance to the next band is the least at one k-point, among the states within 0.1 eV of the edge.", "The remaining notes are on the crystal's structure and ground state.", "The gap in r²SCAN is typically 20 to 30% too narrow, by our tests."], "structure": {"cell": {"a": 5.317, "c": 6.726}, "sites": [["Cs", "1a", 0, 0, 0], ["Ta", "1d", "1/3", "2/3", 0.5], ["Te", "1f", "2/3", "1/3", 0.5], ["O", "6l", 0.4003, 0.0086, 0.6634]], "relaxed_in": "r²SCAN", "starting_structure": "a calculated one from the Alexandria database"}, "values": {"electron_mass_mₑ": 0.72, "electron_masses_by_direction_mₑ": {"in the ab plane": 0.5, "along c": 6.1}, "electron_density_of_states_mass_mₑ": 1.0, "effective_density_of_conduction_states_at_300_K_per_cm3": 2.6e+19, "conduction_bottom_at": "Γ", "distance_to_the_next_conduction_band_eV": 2.49, "hole_mass_mₑ": 4.0, "hole_masses_by_direction_mₑ": {"in the ab plane": 7.1, "along c": 2.1}, "hole_density_of_states_mass_mₑ": 3.7, "effective_density_of_valence_states_at_300_K_per_cm3": 1.8e+20, "valence_top_at": "Γ", "distance_to_the_next_valence_band_eV": 0.26}, "ground_state": {"method": "r²SCAN", "program": "dft", "energy_above_hull_meV_per_atom": 106, "magnetic_order": "none"}, "notes_on_the_results": {"notes": ["The remaining notes are on the crystal's structure and ground state.", "The crystal lies 106 meV per atom above another structure of this formula, one from our own calculations in space group Imma."]}, "run_times": {"this_property": ["r²SCAN single point with band energies, 3 runs (9 atoms, 81 k-points): from 21 s (bands at 114 k-points) to 35 s (bands at 131 k-points) on 4 vCPUs (Intel Xeon), summing to 79 s.", "r²SCAN single point with band energies, 2 runs (9 atoms, 81 k-points, bands at 320 k-points): 14 to 22 s each on 16 vCPUs (Intel Xeon).", "BoltzTraP2, band interpolation and Boltzmann transport (9 atoms, 4 bands, 267 irreducible k-points): 7 s on 4 vCPUs (AMD EPYC).", "Together these used 15 vCPU-minutes."]}}